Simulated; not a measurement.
{"series": "Crystals of M2(OSiMe3)2Cl4 (OSiMe3 is C[Si](C)(C)[O-])", "what_changes": "the metal M, or the crystal's form", "about": "These values are gathered from the members' own records, and the series may have further members that aren't given here. A pair of members is compared in the methods that have both. The methods disagree on it if two put it in opposite orders, each by more than any stated margin, and it's otherwise too close to tell if one is within that margin. Signs are counted likewise. A percentage is null where the mean size is within the margin. Agreement between methods doesn't show that they're right.", "quantities": [{"quantity": "the static energy of sublimation, in kJ/mol", "methods_and_checks": ["Plane-wave PAW DFT in VASP 6.6.1, at 520 eV, without spin–orbit coupling. rev-vdW-DF2 relaxed the crystal, with its cell and in its starting symmetry unless a mode at Γ proved clearly unstable, and the free molecule. r²SCAN-D4, r²SCAN+rVV10 and, in all but the dearest crystals, PBE0-D4 are single points on those structures. The compound is taken to stay this crystal and to evaporate whole: melting, other crystal forms, the loss of a ligand and decomposition weren't calculated, so a value doesn't show that it can be sublimed. In a check against measurements, rev-vdW-DF2 met our marks for enthalpies and temperatures, but missed our mark for changes between like compounds. They're mostly halides, carbonyls, cyclopentadienyls and β-diketonates, with no amide or alkoxide. Some vibrations, single points and gases' shapes were redone after its first scores. On 69 measured crystals the enthalpy's mean error was 13% in rev-vdW-DF2, 13% in r²SCAN-D4, 19% in r²SCAN+rVV10 and 11% in PBE0-D4, with biases of +8%, +3%, +17% and +3%. Part of that is the measurements', as two of one compound differ by 13% on average, in the 39 that have several. In rev-vdW-DF2 the change between 92 like pairs was off by 14 kJ/mol (81% of its mean size), with the right sign in 40 of the 53 changes of 10 kJ/mol or more. On 29, the kelvins at which a measured pressure is reached were off by 8%, 12%, 8% and 12%, in that order of methods, and the pressures by a mean 1.0, 1.6, 1.0 and 1.7 powers of ten. For the 16 metal-organics, hypothetical packings included, log10 of the calculated pressure over the measured one averaged +1.2, +1.9, +0.1 and +2.4, and 9 M(acac)3's entropies of sublimation were 12 to 20% too high, which r²SCAN+rVV10's high enthalpies offset. Hypothetical packings were off by 24% in 25 enthalpies and 15% in 6 temperatures, in rev-vdW-DF2. The worst temperature, ZrBr4's, was off by -44%."], "members": [{"member": "Al2(OSiMe3)2Cl4 in P2_1/c, COD 2011646", "rev-vdW-DF2": 113.4, "r²SCAN-D4": 98.0, "r²SCAN+rVV10": 108.6, "PBE0-D4": 106.3}, {"member": "Ga2(OSiMe3)2Cl4 in P2_1/c, hypothetical, packed as its analogue in COD 2011646", "rev-vdW-DF2": 108.8, "r²SCAN-D4": 98.7, "r²SCAN+rVV10": 106.7, "PBE0-D4": 110.2}], "agreement": {"margin": 2.0, "all methods": {"on_each_member's_sign": {"agree": 2, "disagree": 0}, "on_each_pair's_order": {"agree": 0, "disagree": 1}}, "r²SCAN-D4 against rev-vdW-DF2": {"on_each_member's_sign": {"agree": 2, "disagree": 0}, "on_each_pair's_order": {"agree": 0, "disagree": 0, "too_close_to_tell": 1}, "mean_difference": -12.8, "mean_absolute_difference_as_percent_of_the_mean_size": 11.5, "mean_absolute_difference_in_changes_between_members_as_percent_of_their_mean_size": 115.2}, "r²SCAN+rVV10 against rev-vdW-DF2": {"on_each_member's_sign": {"agree": 2, "disagree": 0}, "on_each_pair's_order": {"agree": 0, "disagree": 0, "too_close_to_tell": 1}, "mean_difference": -3.45, "mean_absolute_difference_as_percent_of_the_mean_size": 3.1, "mean_absolute_difference_in_changes_between_members_as_percent_of_their_mean_size": 58.7}, "PBE0-D4 against rev-vdW-DF2": {"on_each_member's_sign": {"agree": 2, "disagree": 0}, "on_each_pair's_order": {"agree": 0, "disagree": 1}, "mean_difference": -2.85, "mean_absolute_difference_as_percent_of_the_mean_size": 3.8, "mean_absolute_difference_in_changes_between_members_as_percent_of_their_mean_size": 184.8}}}, {"quantity": "the temperature at which the crystal's vapour pressure is 133 Pa, in K", "methods_and_checks": ["Plane-wave PAW DFT in VASP 6.6.1, at 520 eV, without spin–orbit coupling. rev-vdW-DF2 relaxed the crystal, with its cell and in its starting symmetry unless a mode at Γ proved clearly unstable, and the free molecule. r²SCAN-D4, r²SCAN+rVV10 and, in all but the dearest crystals, PBE0-D4 are single points on those structures. The compound is taken to stay this crystal and to evaporate whole: melting, other crystal forms, the loss of a ligand and decomposition weren't calculated, so a value doesn't show that it can be sublimed. Every method shares rev-vdW-DF2's harmonic vibrations. The crystal has no thermal expansion or disorder, which overstates the entropy of sublimation and the pressure. The gas is ideal, with one conformer and any mirror image. Above its melting point the real pressure is the liquid's, which is lower. In a check against measurements, rev-vdW-DF2 met our marks for enthalpies and temperatures, but missed our mark for changes between like compounds. They're mostly halides, carbonyls, cyclopentadienyls and β-diketonates, with no amide or alkoxide. Some vibrations, single points and gases' shapes were redone after its first scores. On 69 measured crystals the enthalpy's mean error was 13% in rev-vdW-DF2, 13% in r²SCAN-D4, 19% in r²SCAN+rVV10 and 11% in PBE0-D4, with biases of +8%, +3%, +17% and +3%. Part of that is the measurements', as two of one compound differ by 13% on average, in the 39 that have several. In rev-vdW-DF2 the change between 92 like pairs was off by 14 kJ/mol (81% of its mean size), with the right sign in 40 of the 53 changes of 10 kJ/mol or more. On 29, the kelvins at which a measured pressure is reached were off by 8%, 12%, 8% and 12%, in that order of methods, and the pressures by a mean 1.0, 1.6, 1.0 and 1.7 powers of ten. For the 16 metal-organics, hypothetical packings included, log10 of the calculated pressure over the measured one averaged +1.2, +1.9, +0.1 and +2.4, and 9 M(acac)3's entropies of sublimation were 12 to 20% too high, which r²SCAN+rVV10's high enthalpies offset. Hypothetical packings were off by 24% in 25 enthalpies and 15% in 6 temperatures, in rev-vdW-DF2. The worst temperature, ZrBr4's, was off by -44%."], "members": [{"member": "Al2(OSiMe3)2Cl4 in P2_1/c, COD 2011646", "rev-vdW-DF2": 376.0, "r²SCAN-D4": 323.0, "r²SCAN+rVV10": 360.0, "PBE0-D4": 352.0}, {"member": "Ga2(OSiMe3)2Cl4 in P2_1/c, hypothetical, packed as its analogue in COD 2011646", "rev-vdW-DF2": 355.0, "r²SCAN-D4": 320.0, "r²SCAN+rVV10": 348.0, "PBE0-D4": 360.0}], "agreement": {"margin": 5.0, "all methods": {"on_each_member's_sign": {"agree": 2, "disagree": 0}, "on_each_pair's_order": {"agree": 0, "disagree": 1}}, "r²SCAN-D4 against rev-vdW-DF2": {"on_each_member's_sign": {"agree": 2, "disagree": 0}, "on_each_pair's_order": {"agree": 0, "disagree": 0, "too_close_to_tell": 1}, "mean_difference": -44.0, "mean_absolute_difference_as_percent_of_the_mean_size": 12.0, "mean_absolute_difference_in_changes_between_members_as_percent_of_their_mean_size": 85.7}, "r²SCAN+rVV10 against rev-vdW-DF2": {"on_each_member's_sign": {"agree": 2, "disagree": 0}, "on_each_pair's_order": {"agree": 1, "disagree": 0}, "mean_difference": -11.5, "mean_absolute_difference_as_percent_of_the_mean_size": 3.1, "mean_absolute_difference_in_changes_between_members_as_percent_of_their_mean_size": 42.9}, "PBE0-D4 against rev-vdW-DF2": {"on_each_member's_sign": {"agree": 2, "disagree": 0}, "on_each_pair's_order": {"agree": 0, "disagree": 1}, "mean_difference": -9.5, "mean_absolute_difference_as_percent_of_the_mean_size": 4.0, "mean_absolute_difference_in_changes_between_members_as_percent_of_their_mean_size": 138.1}}}]}